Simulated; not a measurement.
{"property": "capture of carriers at a defect's level", "host": "zinc-blende InP", "formula": "InP", "space_group": "F-43m", "defect": "Rh on a site of In", "symbol": "Rh_In", "level": "(+2/+1)", "series": ["Capture at the levels of Rh_In in zinc-blende InP", "Capture at the (+2/+1) level of Rh_In in zinc-blende InP, alone and with a neighbouring defect", "Capture at the (+2/+1) level of defects on a site of In in zinc-blende InP", "Capture at the (+2/+1) level of Rh on a cation's site, in several hosts"], "method": "Every value is calculated by DFT, and not measured, in our plane-wave PAW DFT code. Each is under its method's name: the screened hybrid HSE06; DD-r²SCAN, which is r²SCAN with a share of 1/ε∞ = 0.103 of unscreened exact exchange; the middle-range hybrid HISS; or plain r²SCAN, whose gap is too narrow. The cell has 216 sites, on r²SCAN's lattice, with one mean-value k-point and smooth cutoffs centred on 360 eV (HSE06 and HISS) and 450 eV (DD-r²SCAN and r²SCAN). Each charge's start came from a search of many sites, shapes and spins in r²SCAN and HSE06. HSE06 relaxed those starts. To find two states that a downhill path joins, one charge's structure is then given the other charge and relaxed. Each method relaxed both states at those spins, and followed each along the line through the minima, with closed shells kept unpolarised. Lower electronic states were searched for at both minima's structures, and not at the other points. The points take a looser SCF tolerance than the default, which moved a test's energy by under 0.2 meV. Where the carrier leaves its orbital on the defect, the difference of the two curves is extended as a straight line. Levels have Kumagai and Oba's correction (Phys. Rev. B 89, 195205), and count from that method's own band edges. The ions beyond the cell are added, as a second vibration that a point charge displaces, to the relaxation energies, Huang–Rhys factors, light, barriers and cross-sections. Cross-sections follow Alkauskas, Yan and Van de Walle (Phys. Rev. B 90, 075202), on each method's anharmonic curves. All take HSE06's electron–phonon coupling with the bands within 26 meV of the edge, uncorrected for the cell's charge, and a point charge's Sommerfeld factor at HSE06's harmonic mean mass. That analysis is by our own code. There is no spin–orbit coupling, dispersion term, vibrational entropy or narrowing of the gap by vibrations.", "lab_check": {"result": "This kind missed most of the marks that were set before it was compared with measurements. Only its levels passed. The figures are HSE06's, mostly for Si, Ge and GaN, and no gate oxide or silicon nitride was checked.", "levels": "Passed in HSE06 and DD-r²SCAN, and missed in the other two. 55 of 57 were found, and missed by 0.13 eV on average (10% of the gap), and by up to 0.67. DD-r²SCAN's missed by 0.13, HISS's by 0.18 and r²SCAN's by 0.28. Differences within a host missed by 0.14 eV, which is 90% of their mean size, though those over 0.2 eV had the right sign in 93% of pairs. The only three in oxides (Ga₂O₃ and ZnO) were all about 0.4 eV too shallow (34 to 71% of their depth). HSE06's gaps of GaN and AlN are 8% too narrow, and the other hybrids' 5 to 16% too wide. Oxides' gaps may be further off.", "relaxation_energies": "Missed. 20 were too large by 0.17 eV on average (53% of the measured mean), as an offset and not a factor, and the other hybrids' were larger still. In GaN about 0.07 eV of that comes from how the measured ones are defined. Changes within a host were good to 28%, and those over 0.1 eV had the right sign in 96% of pairs. Ten phonon energies were 37% too low, largely as they leave out the ions beyond the cell.", "light": "Missed. All 16 energies were too low, by 0.45 eV on average (17%; DD-r²SCAN's missed by 12% and HISS's by 11%) and by up to 1.3 in ZnO, though changes over 0.2 eV within a host all had the right sign. Ten widths in GaN were within 11% on average, but their order was unreliable.", "cross_sections": "Missed badly. 30 of 44 got a value. The 16 that release under three times their relaxation energy were off by a median factor of 10, and by up to 10⁵. The other 14 were off by a median factor of about 6,000, and by up to 10¹⁰ or more, nearly all too low, as were all 7 at attractive centres.", "barriers": "Missed. The cross-sections' own had a value for only 11, which missed by 0.02 eV on average, or as much as their size. Of the 16 classical barriers on the curves, 8 were under 0.1 eV, and the rest were 0.12 to 2.3 eV. So a high barrier or a small cross-section here doesn't show that the real capture is slow."}, "known_error": "A random sample, of 69 levels of 25 defects, was repeated in HSE06 in a cell about twice as large, at one k-point. In gaps over 2 eV the levels moved by 0.3% of the gap on average, the relaxation energies by 1.5% of their mean and the barriers by 5% of theirs. In narrower gaps those were 1.3%, 7% and 27%, the last mostly in a few cases. Cross-sections typically moved under twofold, but at worst by over 10⁵ (in Ge). By the later, fuller set of those repeats, about one in nine distances between the minima, and one in seven Huang–Rhys factors, moved by 10% or more. Searching 26 crossings in all coordinates changed their barriers by about 20% of their mean, and lowered 5 by over 0.1 eV. In a small cell, VASP's HSE06 repeated 172 sums of the two relaxation energies to 0.3% of their mean in the wider gaps, and to 0.5% in the narrower. In one more it ended in another electronic state, and was 55% higher. A barrier that rests on an extended curve is rough. Searching 47 defects again, with three times the random moves, found a state that was over 0.1 eV lower at 5 of their 154 stable charges (3%), all in oxides.", "definitions": "Q is the mass-weighted distance along the straight line from the higher charge's minimum (x = 0) to the lower's (x = 1). A charge's relaxation energy is its energy at the other's structure above its own minimum. Its phonon energy is from the cell's curvature along Q about that minimum, and its Huang–Rhys factor counts the phonons in its relaxation. A barrier on the curves is the least classical energy at which the two states meet, with the carrier at its band's edge. Tunnelling or a crossing off the line can make a real activation energy far lower, and a repulsive centre's field adds to it. Marcus's is (released − λ)²/4λ, for the mean relaxation energy λ, where the two are within twofold. A capture is inverted if it releases more than the final charge's relaxation energy. Light's energies are vertical ones, between the level and that band's edge. They're given where they lie in the gap and both charges keep the carrier on the defect, and don't show that it glows. A width is at half height, for a Gaussian. It takes one vibration along the line for all those in the cell, and so is narrower than they would give wherever soft and stiff ones both take part. A cross-section is for direct capture by many phonons alone, into one final structure, and is the coefficient over √(3kT/m), with the density-of-states mass. It leaves out capture through excited or hydrogen-like states, other vibrations, Auger capture and light, so a real one can be far larger. The carrier is taken to be in its band, though many oxides trap holes by themselves. A host's atom between the sites, with an empty site beside it, has sometimes just swung aside by about 1 Å, with its bonds whole. A small v is a vacancy.", "notes_with_values_in_HSE06_unless_they_name_another_method": ["Some of these results are doubtful; see the notes after them."], "band_gap_eV": {"HSE06": 1.35, "DD-r²SCAN": 1.48, "HISS": 1.73, "r²SCAN": 1.03}, "level_above_valence_band_eV": {"HSE06": 0.14, "DD-r²SCAN": 0.19, "HISS": 0.13, "r²SCAN": 0.07}, "distance_between_the_minima_u½Å": {"HSE06": 2.55, "DD-r²SCAN": 2.41, "HISS": 2.55, "r²SCAN": 2.3}, "longest_move_of_an_atom_Å": {"HSE06": 0.14, "DD-r²SCAN": 0.13, "HISS": 0.15, "r²SCAN": 0.11}, "part_of_each_relaxation_energy_from_ions_beyond_the_cell_eV": 0.03, "states": [{"charge": 2, "net_spin_μB": 0, "structure_in_HSE06": "One Rh lies on a 4-fold site of In, with 4 P at 2.27 to 2.28 Å.", "relaxation_energy_eV": {"HSE06": 0.18, "DD-r²SCAN": 0.17, "HISS": 0.21, "r²SCAN": 0.14}, "phonon_energy_meV": {"HSE06": 14, "DD-r²SCAN": 14, "HISS": 15, "r²SCAN": 13}, "Huang_Rhys_factor": {"HSE06": 12.0, "DD-r²SCAN": 10.0, "HISS": 13.0, "r²SCAN": 9.0}}, {"charge": 1, "net_spin_μB": 1, "structure_in_HSE06": "One Rh lies on a 4-fold site of In, with 4 P at 2.29 to 2.35 Å.", "relaxation_energy_eV": {"HSE06": 0.2, "DD-r²SCAN": 0.18, "HISS": 0.23, "r²SCAN": 0.15}, "phonon_energy_meV": {"HSE06": 15, "DD-r²SCAN": 15, "HISS": 17, "r²SCAN": 14}, "Huang_Rhys_factor": {"HSE06": 12.0, "DD-r²SCAN": 11.0, "HISS": 13.0, "r²SCAN": 9.5}}], "electron_capture": {"reaction": "Rh_In(+2) + e⁻ → Rh_In(+1)", "centre": "attractive", "energy_released_eV": {"HSE06": 1.21, "DD-r²SCAN": 1.29, "HISS": 1.6, "r²SCAN": 0.96}, "barrier_rests_on_an_extended_curve_in": "HSE06, DD-r²SCAN, HISS and r²SCAN", "barrier_on_the_curves_eV": {"HSE06": 1.23, "DD-r²SCAN": 1.57, "HISS": 1.88, "r²SCAN": 1.03}, "Marcus's_barrier_eV": {"HSE06": 1.38, "DD-r²SCAN": 1.76, "HISS": 2.11, "r²SCAN": 1.15}, "emitted_light_eV": {"HSE06": 1.01, "DD-r²SCAN": 1.1, "HISS": 1.36, "r²SCAN": 0.81}, "its_width_at_0_K_eV": {"HSE06": 0.14, "DD-r²SCAN": 0.14, "HISS": 0.16, "r²SCAN": 0.13}, "absorbed_light_that_frees_the_carrier_eV": {"DD-r²SCAN": 1.45}, "doubts_on_the_cross_section": "In HSE06 the capture releases over three times its relaxation energy, where one vibration gives far too little, and other routes usually take over. The coupling along the line is very weak, as it is where symmetry forbids it, so other vibrations, or a band just past the edge, may carry the capture. An attractive centre often captures much faster through its hydrogen-like states.", "direct_multiphonon_cross_section_at_300_K_cm²": {"HSE06": "under 1e-24", "DD-r²SCAN": "under 1e-24", "HISS": "under 1e-24", "r²SCAN": "under 1e-24"}, "in_HSE06": {"coupling_eV_per_u½Å": 0.0011, "coupling_taken_at": "Rh_In(+1)", "Sommerfeld_factor_at_300_K": 7.3}}, "hole_capture": {"reaction": "Rh_In(+1) + h⁺ → Rh_In(+2)", "centre": "repulsive", "energy_released_eV": {"HSE06": 0.14, "DD-r²SCAN": 0.19, "HISS": 0.13, "r²SCAN": 0.07}, "barrier_on_the_curves_eV": {"HSE06": 0.0, "DD-r²SCAN": 0.0, "HISS": 0.01, "r²SCAN": 0.01}, "Marcus's_barrier_eV": {"HSE06": 0.0, "DD-r²SCAN": 0.0, "HISS": 0.01, "r²SCAN": 0.01}, "absorbed_light_that_frees_the_carrier_eV": {"HSE06": 0.33, "DD-r²SCAN": 0.38, "HISS": 0.36, "r²SCAN": 0.22}, "direct_multiphonon_cross_section_at_300_K_cm²": {"HSE06": 1.7e-15, "DD-r²SCAN": 2.5e-15, "HISS": 1.1e-15, "r²SCAN": 8.6e-16}, "its_range_among_the_hybrids_in_decades": 0.4, "in_HSE06": {"coupling_eV_per_u½Å": 0.017, "coupling_taken_at": "Rh_In(+2)", "Sommerfeld_factor_at_300_K": 0.081, "coefficient_at_300_K_cm³_per_s": 2.4e-08, "cross_section_cm²": {"150 K": 1.2e-15, "450 K": 1.9e-15}, "its_activation_energy_near_300_K_eV": 0.01}}, "agreement_between_methods": {"the_level_lies": {"in the gap's lower half": "HSE06, DD-r²SCAN, HISS and r²SCAN"}, "the_lower_barrier_on_the_curves_is": {"the hole's": "HSE06, DD-r²SCAN, HISS and r²SCAN"}, "the_electron's_capture_is": {"inverted": "HSE06, DD-r²SCAN, HISS and r²SCAN"}, "the_hole's_capture_is": {"not inverted": "HSE06, HISS and r²SCAN", "inverted": "DD-r²SCAN"}, "range_of_λ_among_the_hybrids_as_percent_of_its_mean": 25}, "atoms_in_HSE06": {"orbital_that_takes_the_carrier": "By Löwdin's projections at x = 0.5 and one k-point, which can make like atoms differ, it has 27% on Rh1 (mostly d) and 25% on P1 (mostly p), and 6% on the half of the atoms that is furthest from the defect.", "bonds_and_near_distances_that_change_most_Å_from_+2_to_+1": ["P1–Rh1 2.274 → 2.348", "In4–P1 2.664 → 2.596", "P1–In3 2.664 → 2.597", "P1–In5 2.664 → 2.597", "In1–P3 2.658 → 2.606", "P2–In2 2.658 → 2.606"], "columns": "atom | place at x = 0, in Å from the defect's middle | move to x = 1, in Å | moments at x = 0 and 1, in μB | Bader charges likewise", "nearest_atoms": ["Rh1 | 0.00 0.00 0.00 | -0.03 0.04 -0.04 | 0.00 0.41 | -0.06 -0.01", "P1 | -1.31 1.31 -1.31 | -0.08 0.08 -0.08 | 0.00 0.17 | -0.60 -0.78", "P2 | 1.31 1.34 1.31 | 0.02 -0.07 0.02 | 0.00 0.04 | -0.62 -0.63", "P3 | 1.31 -1.31 -1.34 | 0.02 -0.02 0.07 | 0.00 0.04 | -0.62 -0.64", "P4 | -1.34 -1.31 1.31 | 0.07 -0.02 0.02 | 0.00 0.04 | -0.62 -0.63", "In1 | 2.92 -2.92 0.03 | 0.01 -0.01 0.00 | 0.00 0.03 | 0.97 0.97", "In2 | 2.92 -0.03 2.92 | 0.01 0.00 0.01 | 0.00 0.03 | 0.97 0.97", "In3 | -2.94 -0.04 -2.94 | -0.01 0.06 -0.01 | 0.00 0.02 | 0.97 0.97", "In4 | -2.94 2.94 0.04 | -0.01 0.01 -0.06 | 0.00 0.02 | 0.97 0.97", "In5 | 0.04 2.94 -2.94 | -0.06 0.01 -0.01 | 0.00 0.01 | 0.97 0.97"]}, "curves_in_HSE06": {"columns": "x | Q in u½Å | the cell's energy in eV above its own minimum, of Rh_In(+2) | of Rh_In(+1). Brackets mark a point that the curve leaves out, as one charge's electrons are changing their state there or before it, and a dash one that wasn't obtained.", "points": ["-4.07 | -10.39 | 2.600 | –", "-2.99 | -7.64 | 1.401 | –", "-1.97 | -5.02 | 0.602 | –", "-0.95 | -2.44 | 0.141 | (0.415)", "0.00 | 0.00 | 0.000 | 0.170", "0.25 | 0.64 | 0.010 | 0.096", "0.50 | 1.28 | 0.038 | 0.043", "0.75 | 1.91 | 0.086 | 0.011", "1.00 | 2.55 | 0.153 | 0.000", "1.89 | 4.83 | 0.543 | 0.144", "2.82 | 7.20 | (1.197) | 0.607", "3.75 | 9.58 | (1.965) | 1.405", "4.72 | 12.06 | – | 2.603"]}, "host_crystal": {"primitive_cell_Å": ["2.9534 -2.9534 0.0000", "-2.9534 0.0000 -2.9533", "2.9534 2.9534 0.0000"], "supercell_matrix": [[-3, -6, -3], [-3, 0, 3], [-3, 0, -3]], "nearest_image_Å": 17.7, "means_over_directions_in_r²SCAN": {"optical_permittivity": 9.74, "static_permittivity": 12.7, "mean_longitudinal_optical_phonon_meV": 42}, "masses_of_one_band_and_valley_in_HSE06": {"electron": {"density_of_states": 0.081, "harmonic_mean": 0.081}, "hole": {"density_of_states": 0.68, "harmonic_mean": 0.17}}}, "notes_on_the_results": {"notes_with_values_in_HSE06_unless_they_name_another_method": ["In this host bonds that should be equal can come out slightly unequal. "]}, "run_times": ["HSE06 relaxation and search for lower electronic states in our DFT code, 3 runs (216 atoms): 40 to 49 s each on one H100.", "HSE06 in our DFT code: both charges' relaxations, the points of both curves, and the searches for lower electronic states (216 atoms): 443 s on one H100.", "HSE06 relaxation of the perfect supercell, and band edges in the primitive cell, in our DFT code (216 atoms): 14 s on one H100.", "HSE06 electron–phonon couplings with the band edges in our DFT code (216 atoms): 306 s on one H100.", "DD-r²SCAN in our DFT code: both charges' relaxations, the points of both curves, and the searches for lower electronic states (216 atoms): 611 s on one H100.", "DD-r²SCAN relaxation of the perfect supercell, and band edges in the primitive cell, in our DFT code (216 atoms): 17 s on one H100.", "HISS in our DFT code: both charges' relaxations, the points of both curves, and the searches for lower electronic states (216 atoms): 489 s on one H100.", "HISS relaxation of the perfect supercell, and band edges in the primitive cell, in our DFT code (216 atoms): 27 s on one H100.", "r²SCAN in our DFT code: both charges' relaxations, the points of both curves, and the searches for lower electronic states (216 atoms): 3,202 s on 32 vCPUs (AMD EPYC 9755).", "r²SCAN relaxation of the perfect supercell, and band edges in the primitive cell, in our DFT code (216 atoms): 38 s on 32 vCPUs (AMD EPYC)."]}